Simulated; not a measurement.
{"formula": "FrNa2NbS4", "space_group": "I-42m", "property": "spin–orbit splittings at the band edges", "method": {"name": "r²SCAN with spin–orbit coupling", "program": "dft", "known_error": "In our tests on 11 semiconductors with no atom heavier than tellurium, r²SCAN's split-off energies were typically 5% under the measured ones (in Carrier and Wei, arXiv:cond-mat/0403409), while its gaps are usually too narrow, and its spin splittings have had only one test against measurement (Sakano et al., arXiv:1205.3005)."}, "notes": ["The bands, and so the gap, were made self-consistent with spin–orbit coupling, with no atom moved.", "Coordinates of k are in the reciprocal axes of the conventional cell.", "The remaining notes are on the crystal's structure and ground state.", "Nearly all the compounds of Fr from which the hull is built are copies of like elements' compounds, so a missing competing phase is likelier than usual.", "The gap in r²SCAN+rVV10 is typically 20 to 30% too narrow, by our tests."], "structure": {"cell": {"a": 7.249, "c": 9.002}, "sites": [["Fr", "2a", 0, 0, 0], ["Na", "4d", 0, 0.5, 0.25], ["Nb", "2b", 0, 0, 0.5], ["S", "8i", 0.1813, 0.1813, 0.3527]], "relaxed_in": "r²SCAN+rVV10", "starting_structure": "a guess, made by putting other elements into another crystal's structure, with its cell estimated from like compounds, by learned potentials and a fit to DFT's volumes"}, "values": {"r²SCAN_gap_without_the_coupling_eV": 2.48, "r²SCAN_gap_with_the_coupling_eV": 2.45, "valence_top_at": "near k = (0.48, 0.48, 0)", "conduction_bottom_at": "zone-boundary point k = (0, 0, 1)", "valence_spin_splitting_meV": 3, "valence_spin_splitting_coefficient_α_eV_Å": 0.08, "conduction_spin_splitting_meV": 0, "conduction_spin_splitting_coefficient_α_eV_Å": "under 0.05"}, "ground_state": {"method": "r²SCAN+rVV10", "program": "dft", "energy_above_hull_meV_per_atom": 29, "magnetic_order": "none"}, "notes_on_the_results": {"notes": ["Without the coupling, neither edge is a threefold level that lies clear of the other bands, so no split-off energy is given.", "Spins at the valence edge: the band's two branches lie 3.3 meV apart. The edge lies 0.026 Å⁻¹ from the zone-boundary point k = (0.5, 0.5, 0), where time reversal makes them meet, and under 1 meV higher than the band there. Near that point they part by 2αk, with a linear coefficient α of 0.08 eV Å across [0 0 1] and next to nothing along it. The spins turn the opposite way to k as k goes round the point, in Dresselhaus's pattern. Their component along any one axis makes up at most 58% of their squared length, with each direction of k weighted by its splitting squared. The points that are equivalent to it, or nearly, have other axes, and over them all the share is 50%. Rashba's pattern makes up 1% of the spins' squared length, with the same weights.", "Spins at the conduction edge: the band's two branches lie within 1 meV of each other. Near the zone-boundary point k = (0, 0, 1) they have no splitting that is linear in k, or one with a coefficient under 0.05 eV Å. The fit gives about 0.014, which is too small to be resolved here."]}, "run_times": {"this_property": ["r²SCAN single point, 2 runs (8 atoms): 6 s (75 k-points) and 14 s (192 k-points) on 4 vCPUs (Intel Xeon).", "r²SCAN single point with band energies, 2 runs (8 atoms, 75 k-points): 33 s (bands at 17 k-points) and 42 s (bands at 34 k-points) on 4 vCPUs (Intel Xeon).", "r²SCAN+SOC single point with band energies (8 atoms, 75 k-points, with a search for the band edges over many further k-points): 37 s on 16 vCPUs (AMD EPYC).", "Together these used 16 vCPU-minutes."]}}